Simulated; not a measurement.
{"formula": "YbBeF4", "space_group": "P2_1/c", "property": "relaxed structure and formation energy", "method": {"name": "r²SCAN", "program": "our DFT code", "known_error": "On oxides and halides in our tests, it missed measured formation enthalpies by 0.07 eV per atom and volumes by 1% on average."}, "notes": ["A learned potential took the relaxation's first steps, and DFT finished it. No distortion of lower symmetry was looked for, except any that an order of spins or orbitals brings, so the crystal may be unstable against one.", "The values with spin–orbit coupling rest on a further run, with no atom moved. All the others leave it out. In our tests on six compounds, our DFT code and VASP differed by 0.01 eV per atom on average in the coupling's effect on the formation energy.", "The hull is built from a list of measured and predicted phases of these elements, in the same method. Most of those were relaxed by a learned potential and then loosely by DFT, which in a few left the potential's cell as it was.", "A label such as F1 counts that element's sites, in the structure's order.", "The formation energy is relative to fcc Yb, hcp Be and F₂ molecules.", "Our list of phases has no other structure of this formula, so none was compared.", "r²SCAN binds trivalent Yb too weakly, by about 0.6 eV for each Yb atom beyond its usual error, and divalent YbCl₂ by 0.4, in our tests against measurement.", "Its two gaps alone don't show whether spin–orbit coupling has inverted the bands.", "With spin–orbit coupling a gap in r²SCAN is usually too narrow, unless the bands are inverted, so it needn't be nearer the real one than the gap without."], "caution": "Some of these results are doubtful; see the notes after them.", "values": {"formation_energy_eV_per_atom": -3.785, "energy_above_hull_meV_per_atom": 0, "cohesive_energy_eV_per_atom": 5.34, "band_gap_eV": 0.5, "gap_is_direct": true, "least_direct_gap_eV": 0.5, "density_g_per_cm3": 6.12, "volume_Å3_per_atom": 11.67, "magnetic_order": "none", "formation_energy_with_spin_orbit_eV_per_atom": -3.761, "band_gap_with_spin_orbit_eV": 0.06, "least_direct_gap_with_spin_orbit_eV": 0.06, "dimensions_of_bonding": 3, "is_polar": false, "nearest_neighbours_Å": {"Be–F": 1.54, "Yb–F": 2.39}, "neighbours": {"Yb": "9 F at 2.39 to 2.81 Å [1 more F at 3.17 Å]", "Be": "4 F (1 at 1.54, 2 at 1.55 and 1 at 1.56 Å) [BeF₄ tetrahedron, angles 103 to 114°]", "F1": "1 Be at 1.56 Å and 3 Yb (1 at 2.45, 1 at 2.52 and 1 at 2.81 Å)", "F2": "1 Be at 1.55 Å and 2 Yb at 2.40 and 2.43 Å", "F3": "1 Be at 1.55 Å and 2 Yb at 2.39 and 2.49 Å", "F4": "1 Be at 1.54 Å and 2 Yb at 2.39 and 2.43 Å"}, "shortest_distances_of_other_pairs_Å": {"Yb–Be": 3.11, "Be–Be": 3.96}, "lowest_mixture_of_other_formulas": [{"formula": "BeF2", "space_group": "P3_121", "share_of_atoms": 0.5, "formation_energy_eV_per_atom": -3.503, "structure_is_from": "the Materials Project"}, {"formula": "YbF2", "space_group": "Fm-3m", "share_of_atoms": 0.5, "formation_energy_eV_per_atom": -4.026, "structure_is_by_analogy": true}], "energy_above_that_mixture_meV_per_atom": -20}, "structure": {"cell": {"a": 6.34, "b": 6.862, "c": 7.984, "beta": 126.29}, "sites": [["Yb", "4e", 0.1821, 0.1558, 0.278], ["Be", "4e", 0.3107, 0.6617, 0.1977], ["F", "4e", 0.119, 0.662, 0.6139], ["F", "4e", 0.1825, -0.0034, 0.7485], ["F", "4e", 0.3385, 0.6029, 0.0245], ["F", "4e", 0.406, 0.2105, 0.1192]], "relaxed_in": "r²SCAN", "before_relaxation": {"source": "a calculated one from the Materials Project", "space_group": "P2_1/c", "cell": {"a": 6.235, "b": 6.708, "c": 7.814, "beta": 126.08}, "sites": [["Yb", "4e", 0.1844, 0.153, 0.2795], ["Be", "4e", 0.311, 0.6618, 0.1985], ["F", "4e", 0.1141, 0.6578, 0.6114], ["F", "4e", 0.1779, 0.0002, 0.7501], ["F", "4e", 0.3411, 0.6024, 0.0208], ["F", "4e", 0.3983, 0.2132, 0.1178]]}}, "notes_on_the_results": {"notes": ["With a gap as narrow as this crystal's, r²SCAN can put the wrong valley lowest, as it does in Ge.", "Through its 9 F, Yb shares edges with 6 Yb and 2 Be, and corners with 5 Be. Through its 4 F, Be shares edges with 2 Yb, and corners with 5 Yb.", "The relaxed crystal is itself among the listed phases, one from the Materials Project, and the Materials Project or the COD lists a sample in its space group.", "No moments survive from a start with parallel spins.", "The band gap is direct, at Γ. The valence bands are as high at the zone-boundary point k = (0.5, 0, 0), to within 0.01 eV. r²SCAN puts ytterbium's filled 4f states too high, so the real gap may be much wider than r²SCAN's. Here k is in the reciprocal axes of the conventional cell."]}, "run_times": {"relaxation_and_ground_state": ["The learned potential PET-MAD, first guess at the structure, which DFT may not use (24 atoms): 14 s on 4 vCPUs (Intel Xeon).", "Our DFT code, r²SCAN single point, 2 runs (24 atoms): 21 s (40 k-points) and 56 s (36 k-points, spin-polarised) on 4 vCPUs (AMD EPYC).", "Our DFT code, r²SCAN single point, 2 runs (24 atoms): 16 s (144 k-points) and 18 s (192 k-points) on 16 vCPUs (AMD EPYC).", "Our DFT code, r²SCAN relaxation (24 atoms, 72 k-points, 9 steps): 79 s on 16 vCPUs (AMD EPYC).", "Our DFT code, r²SCAN single point with band energies, 2 runs (24 atoms, 90 k-points): 11 s (bands at 16 k-points) and 64 s (bands at 162 k-points) on 16 vCPUs.", "Our DFT code, r²SCAN+SOC single point with band energies, 2 runs (24 atoms, 40 k-points): 67 s (bands at 15 k-points) and 9.1 min (with a search for the band edges over many further k-points) on 16 vCPUs (AMD EPYC).", "Together these used 3.6 vCPU-hours."]}}